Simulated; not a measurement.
{"formula": "Ba2SiSe3S", "space_group": "P2_1/m", "property": "dielectric response", "method": {"name": "r²SCAN perturbation theory for the field, and r²SCAN+rVV10 finite displacements for the vibrations, at 0 K", "program": "dft", "known_error": "In our tests against measurements, in r²SCAN, electronic permittivities of main-group and closed-shell compounds were typically 4% too high (65 crystals), and static ones under 20 were 4% off (85, mostly measured at room temperature)."}, "notes": ["The indices and the reflectance, at normal incidence, hold well below the gap and above the vibrations, and the polarisability is by Clausius and Mossotti's relation. A single permittivity is a mean over directions, and the single index and the reflectance follow from the mean electronic permittivity. The principal indices are listed lowest first, and the birefringence is their spread.", "Tensors have x along a and y in the plane of a and b, and a Born tensor is that of the atom at its site's listed position, with a row for each direction of the field. An element's sites are numbered in the structure's order.", "The listed frequencies are harmonic, at Γ and transverse, with each degenerate set given once. Stability away from Γ wasn't calculated.", "The remaining notes are on the crystal's structure and ground state.", "The gap in r²SCAN+rVV10 is typically 20 to 30% too narrow, by our tests."], "values": {"static_permittivity": 16.3, "electronic_permittivity": 5.01, "ionic_permittivity": 11.3, "refractive_index": 2.24, "principal_refractive_indices": [2.204, 2.253, 2.257], "birefringence": 0.052, "reflectance_below_the_gap": 0.146, "electronic_polarisability_Å3_per_formula_unit": 28.0, "static_permittivity_tensor": [[10.6, 0, 0.3], [0, 27.7, 0], [0.3, 0, 10.7]], "electronic_permittivity_tensor": [[4.95, 0, -0.11], [0, 5.09, 0], [-0.11, 0, 4.99]], "born_charges_e": [{"site": "Ba1", "mean": 2.87, "tensor": [[2.67, 0, 0.02], [0, 2.77, 0], [-0.17, 0, 3.17]]}, {"site": "Ba2", "mean": 2.5, "tensor": [[2.73, 0, -0.23], [0, 2.36, 0], [-0.02, 0, 2.43]]}, {"site": "Si", "mean": 2.4, "tensor": [[2.42, 0, -0.25], [0, 2.28, 0], [-0.19, 0, 2.5]]}, {"site": "Se1", "mean": -2.02, "tensor": [[-2.51, 0, 0.72], [0, -1.62, 0], [0.65, 0, -1.94]]}, {"site": "Se2", "mean": -1.84, "tensor": [[-1.73, 0.1, 0.01], [0.08, -2.13, 0.07], [0.07, -0.02, -1.65]]}, {"site": "S", "mean": -2.08, "tensor": [[-1.84, 0, -0.29], [0, -1.53, 0], [-0.41, 0, -2.87]]}], "infrared_active_frequencies_cm-1": [34, 59, 63, 77, 97, 107, 108, 110, 118, 128, 152, 155, 182, 185, 277, 425, 432, 504], "permittivity_that_each_adds": [6.39, 0.32, 0.71, 0.03, 0.57, 1.21, 0.52, 0.55, 0.0, 0.29, 0.02, 0.13, 0.03, 0.11, 0.02, 0.12, 0.15, 0.15], "other_optical_frequencies_cm-1": [44, 46, 63, 68, 74, 74, 80, 86, 104, 105, 109, 128, 130, 154, 166, 179, 185, 277, 425, 427, 495], "highest_polar_longitudinal_frequency_cm-1": 528}, "structure": {"cell": {"a": 6.8, "b": 7.019, "c": 9.12, "beta": 109.69}, "sites": [["Ba", "2e", 0.1975, 0.25, 0.4131], ["Ba", "2e", 0.2879, 0.25, 0.9593], ["Si", "2e", 0.6997, 0.25, 0.791], ["Se", "2e", 0.9063, 0.25, 0.6395], ["Se", "4f", 0.4849, 0.505, 0.7239], ["S", "2e", 0.8578, 0.25, 0.036]], "relaxed_in": "r²SCAN+rVV10", "starting_structure": "a calculated one, made by putting other elements into a structure from the Materials Project or the Crystallography Open Database and relaxing it with the learned potential PET-OMat"}, "ground_state": {"method": "r²SCAN+rVV10", "program": "dft", "energy_above_hull_meV_per_atom": 27, "magnetic_order": "none"}, "notes_on_the_results": {"notes": ["Of the 11.3 that the ions add to the mean permittivity, 6.39 comes from the vibration at 34 cm⁻¹ (kinetic energy 39% Se, 33% Ba and 25% S) and 1.21 from that at 107 cm⁻¹ (44% Ba, 39% Se and 12% S). The polar vibrations' mean frequency, weighted by what each adds and taken over inverse squares, is 43 cm⁻¹.", "The lowest optical vibration's kinetic energy is 39% Se, 33% Ba and 25% S, and the highest one's 64% Si and 34% S.", "The structure's symmetry forbids piezoelectricity."]}, "run_times": {"this_property": ["r²SCAN+rVV10 finite-difference Γ-point phonons with their ground state (14 atoms, 36 k-points): 6.0 min on 16 vCPUs (Intel Xeon).", "r²SCAN DFPT permittivity and Born charges with their ground state (14 atoms, 36 k-points, further k-points of its own for the field's response): 57 s on 16 vCPUs (Intel Xeon).", "Together these used 1.8 vCPU-hours."]}}